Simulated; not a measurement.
{"formula": "Cs2KZrCl6", "space_group": "Fm-3m", "property": "orbital make-up of the electronic states", "method": {"name": "r²SCAN+rVV10, with Löwdin's projections of the states", "program": "our DFT code", "known_error": "In our tests on 61 crystals, our DFT code and VASP agreed within 0.05 eV on a centre and 1 point on a share nine times in ten, but another choice of orbitals often changes a share by 10 to 60% of itself, and typically moves a centre by 0.1 eV, or by 0.3 for an early metal's d and 0.7 for a metal's p."}, "notes": ["Our DFT code projects the states on free atoms' orbitals, made orthogonal by Löwdin's method, and our own script averages over energy, so counts and shares are approximate.", "A shell's centre is the mean energy of the middle 80% of its filled states, over all its element's atoms, and its marks are the means around their 10% and 90% points. Its count includes its share of the bonds, so a formally empty shell has one too.", "Energies are from the valence-band top, and states are counted down to −17 eV. A shell may have gaps between its marks, so its centre is a mean and needn't be a level. Weight in a distant band can pull a mark far out, and the centre too.", "The shares of the highest filled and the lowest empty state are means over any states that are degenerate with them. Those within 0.3 eV can differ, since a flatter band nearby can outweigh that state.", "The rest of the states lies in shells that aren't named, such as most elements' outer s, or in no orbital, as between the atoms. Most metals' empty p shells aren't projected on, so their neighbours' counts and shares take in part of that weight.", "The empty d shell of Cs isn't projected on, so the other atoms' shares take in part of that weight.", "These states are calculated without spin–orbit coupling, which would split Cs 5p.", "The remaining notes are on the crystal's structure and ground state.", "Without a U, the gap in r²SCAN+rVV10 of a compound with moments on an open d shell can be several times too narrow.", "r²SCAN+rVV10 can choose the wrong magnetic order, or give one to a crystal that really has none."], "caution": "The crystal's structure or ground state is in some doubt; see the notes after the results.", "structure": {"cell": {"a": 10.911}, "sites": [["Cs", "8c", 0.25, 0.25, 0.25], ["K", "4a", 0, 0, 0], ["Zr", "4b", 0.5, 0.5, 0.5], ["Cl", "24e", 0.2675, 0, 0]], "relaxed_in": "r²SCAN+rVV10", "starting_structure": "a calculated one from the Alexandria database"}, "values": {"filled_shells": {"Cs 5p": {"electrons_per_atom": 6.0, "centre_eV": -10.14, "lower_mark_eV": -10.2, "upper_mark_eV": -10.1}, "K 3p": {"electrons_per_atom": 5.8, "centre_eV": -14.92, "lower_mark_eV": -14.9, "upper_mark_eV": -14.9}, "Zr 4d": {"electrons_per_atom": 2.3, "centre_eV": -4.11, "lower_mark_eV": -6.2, "upper_mark_eV": 0.0}, "Cl 3p": {"electrons_per_atom": 5.6, "centre_eV": -5.18, "lower_mark_eV": -6.2, "upper_mark_eV": -4.4}}, "shares_within_0.3_eV_of_the_valence_band_top_percent": {"Zr 4d": 80, "Cl 3p": 14, "the rest": 6}, "shares_within_0.3_eV_of_the_conduction_band_bottom_percent": {"Zr 4d": 80, "Cl 3p": 12, "the rest": 7}, "shares_of_the_highest_filled_state_percent": {"Zr 4d": 80, "Cl 3p": 15, "the rest": 5}, "shares_of_the_lowest_empty_state_percent": {"Zr 4d": 78, "Cl 3p": 12, "the rest": 11}, "other_spins_edge_below_the_valence_band_top_eV": 4.17, "other_spins_edge_above_the_conduction_band_bottom_eV": 0.37, "top_and_bottom_have_opposite_spins": false}, "ground_state": {"method": "r²SCAN+rVV10", "program": "our DFT code", "energy_above_hull_meV_per_atom": 42, "magnetic_order": "ferromagnetic", "kind_of_order_is_decided_in_this_method": false}, "notes_on_the_results": {"notes": ["The highest energy at which Cs 5p holds most of the states is −10.05 eV, and the next band begins 3.15 eV above that. The highest energy at which K 3p holds most of the states is −14.90 eV, and the next band begins 4.65 eV above that.", "The remaining notes are on the crystal's structure and ground state.", "The magnetic order is undecided, since the lowest states are too close to rank with confidence. The spins lie 7.6 Å or more apart and hardly couple, so they would be paramagnetic at all but the lowest temperatures.", "A distortion to a lower symmetry strains the crystal by up to 2.4% and shifts atoms by up to 0.06 Å, which is averaged out in the structure that is given."]}, "run_times": {"this_property": ["Our DFT code, r²SCAN+rVV10 single point with density of states (10 atoms, 5×5×5 k-mesh, 9×9×9 k-mesh for the density of states, spin-polarised): 20 s on 16 vCPUs (AMD EPYC)."]}}